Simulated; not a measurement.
{"formula": "TbBi", "space_group": "Fm-3m", "property": "relaxed structure and formation energy", "method": {"name": "r²SCAN+rVV10", "program": "our DFT code", "known_error": "On compounds with a large volume per atom in our tests, it missed measured formation enthalpies by 0.06 eV per atom and volumes by 1.7% on average. Its competing phases and elements may have used one too. Put on one zero, their energies agreed within 0.13 meV per atom in nine of ten, but about one magnetic run in fifty ended in another state."}, "notes": ["A learned potential took the relaxation's first steps, and DFT finished it. No distortion of lower symmetry was looked for, except any that an order of spins or orbitals brings, so the crystal may be unstable against one.", "The values with spin–orbit coupling rest on a further run, with no atom moved. All the others leave it out. In our tests on six compounds, our DFT code and VASP differed by 0.01 eV per atom on average in the coupling's effect on the formation energy. The coupling's change in the states at the Fermi level is from a coarse mesh of k-points, which in our tests left it up to 0.06 per eV per atom off.", "The hull is built from a list of measured and predicted phases of these elements, in the same method. Most of those were relaxed by a learned potential and then loosely by DFT, which in a few left the potential's cell as it was.", "The states at the Fermi level are averaged over about 0.1 eV.", "Our list of phases has no other structure of this formula, so none was compared.", "Tb is calculated as trivalent, with its 4f electrons held in the core, so their moment and levels are left out. Its PAW file is pslibrary's, regenerated with an added f projector that was set by agreement with VASP.", "Its values with spin–orbit coupling are our DFT code's without it, plus the changes that VASP finds in r²SCAN, since our DFT code can't add it with our PAW files that hold 4f electrons in the core."], "values": {"formation_energy_eV_per_atom": -1.141, "energy_above_hull_meV_per_atom": 0, "band_gap_eV": 0.0, "states_at_fermi_level_per_eV_per_atom": 0.12, "unenhanced_sommerfeld_coefficient_mJ_per_K2_per_mol_of_atoms": 0.28, "density_g_per_cm3": 9.81, "volume_Å3_per_atom": 31.13, "magnetic_order_without_4f_moments": "none", "formation_energy_with_spin_orbit_eV_per_atom": -1.122, "band_gap_with_spin_orbit_eV": 0.0, "states_at_fermi_level_with_spin_orbit_per_eV_per_atom": 0.14, "dimensions_of_bonding": 3, "is_polar": false, "nearest_neighbours_Å": {"Tb–Bi": 3.15}, "neighbours": {"Tb": "6 Bi at 3.15 Å [octahedron]", "Bi": "6 Tb at 3.15 Å [octahedron]"}, "lowest_mixture_of_other_formulas": [{"formula": "Tb4Bi3", "space_group": "I-43d", "share_of_atoms": 0.7, "formation_energy_eV_per_atom": -0.96, "structure_is_from": "the Materials Project"}, {"formula": "TbBi2", "space_group": "Cmce", "share_of_atoms": 0.3, "formation_energy_eV_per_atom": -0.698, "structure_is_by_analogy": true}], "energy_above_that_mixture_meV_per_atom": -260}, "measured": ["Measured at an unlisted temperature: a = 6.280 Å (Wyckoff, Crystal Structures, volume 1, 1963; COD 9008734). The relaxed volume is 0.6% larger.", "Measured: volume 30.96 Å³/atom (diffraction)."], "structure": {"cell": {"a": 6.292}, "sites": [["Tb", "4a", 0, 0, 0], ["Bi", "4b", 0.5, 0.5, 0.5]], "relaxed_in": "r²SCAN+rVV10", "before_relaxation": {"source": "a measured one from the Crystallography Open Database", "space_group": "Fm-3m", "cell": {"a": 6.28}, "sites": [["Tb", "4a", 0, 0, 0], ["Bi", "4b", 0.5, 0.5, 0.5]]}}, "notes_on_the_results": {"notes": ["The formation energy is relative to hcp Tb (with weak ferromagnetic 5d moments in r²SCAN+rVV10; another order or stacking of that metal may lie slightly lower) and rhombohedral Bi.", "The relaxed crystal is itself among the listed phases, one from the Materials Project, and the Materials Project or the COD lists a sample in its space group.", "Formation energies here have false steps from one lanthanide to the next. The energy above the hull mostly cancels these steps. These calculations overstate the lanthanides' contraction. In our r²SCAN tests against measured cells, insulators' volumes were typically 2% too large with Pr or Nd and 1 to 2% too small with Dy to Tm, against 0.5% too large with Y, La or Lu.", "No lower state came from starting with parallel spins.", "Its electrons could fill whole bands, but these overlap the next by at least 1.10 eV.", "In r²SCAN+rVV10 the crystal came out without moments, but a metal with much Tb can have a lower state with weak 5d moments, as the element has. Its formation energy, and any height above the hull, would then be slightly too high."]}, "run_times": {"relaxation_and_ground_state": ["Our DFT code, r²SCAN+rVV10 single point, 4 runs (2 atoms): from 5 s (1,024 k-points, spin-polarised, light settings) to 6 s (5×5×5 k-mesh, spin-polarised) on 4 vCPUs (AMD EPYC), summing to 21 s.", "Our DFT code, r²SCAN+rVV10 relaxation, 2 runs (2 atoms): 7 s (11×11×11 k-mesh, 4 steps) and 10 s (15×15×15 k-mesh, 3 steps) on 4 vCPUs (AMD EPYC).", "Our DFT code, r²SCAN+rVV10 single point with band energies (2 atoms, 9×9×9 k-mesh, bands at 132 k-points): 6 s on 4 vCPUs (AMD EPYC)."]}}